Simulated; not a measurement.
{"formula": "Mg3Pt", "space_group": "P6_3cm", "property": "relaxed structure and formation energy", "method": {"name": "r²SCAN", "program": "our DFT code", "known_error": "On alloys and other crystals with few anions or none in our tests, it missed measured formation enthalpies by 0.05 eV per atom and volumes by 1.5% on average. Its competing phases and elements may have used one too. Put on one zero, their energies agreed within 0.13 meV per atom in nine of ten, but about one magnetic run in fifty ended in another state."}, "notes": ["A learned potential took the relaxation's first steps, and DFT finished it. No distortion of lower symmetry was looked for, except any that an order of spins or orbitals brings, so the crystal may be unstable against one.", "The values with spin–orbit coupling rest on a further run, with no atom moved. All the others leave it out. In our tests on six compounds, our DFT code and VASP differed by 0.01 eV per atom on average in the coupling's effect on the formation energy.", "The hull is built from a list of measured and predicted phases of these elements, in the same method. Most of those were relaxed by a learned potential and then loosely by DFT, which in a few left the potential's cell as it was.", "In our tests the cohesive energies of 22 transition metals missed by 0.4 eV per atom on average, and a compound carries its elements' errors in proportion.", "The states at the Fermi level are averaged over about 0.1 eV.", "A label such as Mg1 counts that element's sites, in the structure's order.", "The formation energy is relative to hcp Mg and fcc Pt."], "structure": {"cell": {"a": 7.909, "c": 8.322}, "sites": [["Mg", "2a", 0, 0, 0], ["Mg", "4b", "1/3", "2/3", 0.1116], ["Mg", "6c", 0.2832, 0, 0.2388], ["Mg", "6c", 0.3742, 0, 0.8962], ["Pt", "6c", 0.3281, 0, 0.5678]], "relaxed_in": "r²SCAN", "before_relaxation": {"source": "a calculated one from the Materials Project", "space_group": "P6_3cm", "cell": {"a": 7.896, "c": 8.332}, "sites": [["Mg", "2a", 0, 0, 0], ["Mg", "4b", "1/3", "2/3", 0.1096], ["Mg", "6c", 0.2822, 0, 0.2392], ["Mg", "6c", 0.3751, 0, 0.8947], ["Pt", "6c", 0.3277, 0, 0.5671]]}}, "values": {"formation_energy_eV_per_atom": -0.62, "energy_above_hull_meV_per_atom": 0, "cohesive_energy_eV_per_atom": 3.32, "band_gap_eV": 0.0, "states_at_fermi_level_per_eV_per_atom": 0.46, "unenhanced_sommerfeld_coefficient_mJ_per_K2_per_mol_of_atoms": 1.07, "density_g_per_cm3": 5.92, "volume_Å3_per_atom": 18.79, "magnetic_order": "none", "formation_energy_with_spin_orbit_eV_per_atom": -0.607, "band_gap_with_spin_orbit_eV": 0.0, "states_at_fermi_level_with_spin_orbit_per_eV_per_atom": 0.44, "dimensions_of_bonding": 3, "is_polar": true, "nearest_neighbours_Å": {"Mg–Pt": 2.66}, "neighbours": {"Mg1": "3 Pt at 2.66 Å and 9 Mg (3 at 2.99, 3 at 3.08 and 3 at 3.12 Å) [distorted icosahedron]", "Mg2": "3 Pt at 2.68 Å and 9 Mg (3 at 3.05, 3 at 3.07 and 3 at 3.44 Å)", "Mg3": "3 Pt (1 at 2.76 and 2 at 2.82 Å) and 8 Mg at 2.94 to 3.12 Å", "Mg4": "4 Pt (1 at 2.75, 1 at 2.76 and 2 at 3.14 Å) and 9 Mg at 2.94 to 3.44 Å", "Pt": "10 Mg at 2.66 to 3.14 Å"}, "lowest_mixture_of_other_formulas": [{"formula": "Mg21Pt8", "space_group": "I4_1/a", "share_of_atoms": 0.806, "formation_energy_eV_per_atom": -0.646, "structure_is_by_analogy": true}, {"formula": "Mg6Pt", "space_group": "Cmcm", "share_of_atoms": 0.194, "formation_energy_eV_per_atom": -0.346, "structure_is_from": "Alexandria"}], "energy_above_that_mixture_meV_per_atom": -33}, "measured": ["Measured: formation enthalpy -215.6 kJ/mol (powder, 298 K, solution calorimetry).", "Measured: formation enthalpy -215.6 kJ/mol, or -0.5586 eV/atom (powder, 298 K, solution calorimetry).", "Measured on Mg3Pt (P63/mmc): volume 18.87 Å³/atom (diffraction)."], "notes_on_the_results": {"notes": ["Another structure of this formula, one from the Materials Project in space group P6_3/mmc, lies 17 meV per atom above the crystal.", "The relaxed crystal is itself among the listed phases, one from the Materials Project, and the Materials Project or the COD lists a sample in its space group.", "No moments survive from a start with parallel spins."]}, "run_times": {"relaxation_and_ground_state": ["Our DFT code, r²SCAN single point, 2 runs (24 atoms): 29 s (5×5×5 k-mesh, light settings) and 50 s (3×3×3 k-mesh, spin-polarised) on 4 vCPUs (AMD EPYC).", "Our DFT code, r²SCAN single point, 2 runs (24 atoms): 18 s (5×5×5 k-mesh, spin-polarised, light settings) and 20 s (294 k-points) on 16 vCPUs (AMD EPYC).", "Our DFT code, r²SCAN relaxation, 2 runs (24 atoms, 4 steps): 22 s (5×5×5 k-mesh) and 56 s (294 k-points) on 16 vCPUs (AMD EPYC).", "Our DFT code, r²SCAN single point with band energies (24 atoms, 5×5×5 k-mesh, bands at 72 k-points): 38 s on 16 vCPUs (AMD EPYC).", "Our DFT code, r²SCAN single point with density of states (24 atoms, 4×4×4 k-mesh, 8×8×8 k-mesh for the density of states): 21 s on 16 vCPUs (AMD EPYC).", "Our DFT code, r²SCAN+SOC single point with density of states (24 atoms, 4×4×4 k-mesh, 8×8×8 k-mesh for the density of states): 84 s on 16 vCPUs (AMD EPYC).", "Together these used 74 vCPU-minutes."]}}